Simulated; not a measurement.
{"formula": "HfO2", "space_group": "Pca2_1", "property": "a dopant's or impurity's charge states, levels and formation energy", "of": {"defect": "Cr on Hf's site"}, "series": ["Guests on Hf's site in HfO2 (Pca2_1)", "Cr on Hf's site in different crystals"], "results": {"r²SCAN": {"method": {"name": "r²SCAN supercell at one k-point, searched from several starting structures in PBEsol, corrected for its size, and set against HSE06's band edges, with the energies of the states that are stable or nearly so from a larger supercell of 192 atoms", "program": "VASP 6.6.1 for the supercells and the alignment of the band edges, and our DFT code for the host's permittivities, gap in HSE06 and competing phases, with our own scripts for the search, the relaxations and the size correction", "known_error": "As it's run here, against 45 measured levels of 3d metals on a site (19 in Si or Ge), this method was 0.21 eV off on average, or 17% of the gap (101% at worst), and mostly too high, where guessing mid-gap is 24% off. Any that it didn't find in the gap (8) count as at its edge. That missed our pass mark, since it often mistook the change from one guest to another. As it's run here, 30 levels of 3d metals were 0.19 eV from measured ones on average, or 22% of their mean depth, and mostly too high. Any that it didn't find in the gap (1) count as at its edge. The tests of the method as it's run here weren't blind: the calculation, and our rules for which values count, were refined after results on those cases had been seen, though nothing was fitted to them. With earlier builds and no larger supercell, a blind test passed our mark on 28 levels of Ti to Cu, nearly all in tetrahedral semiconductors, whose depths were 0.18 eV from measured ones on average (21% of the mean depth), though both in gaps of over 3.5 eV were 0.8 eV too high. Formation energies were checked only for 8 interstitial 3d metals in Si, and were 0.43 eV (16%) from measured ones on average, and mostly too low.", "formation_energies": "They are VASP's, all lowered by 0.20 eV, which is our DFT code's difference from it on single points at a charge of −1, each with its own elements. That is because VASP's PAW files here are lighter. At a charge of −4 the shifted energy still lies about 0.12 eV below our DFT code's."}, "values": {"host_band_gap_in_HSE06_eV": 6.08, "stable_charges": [2, 1, 0, -1, -2, -4], "further_charges_may_be_stable": true, "transition_levels": [{"charges": "+2/+1", "above_valence_band_eV": 0.84, "below_conduction_band_eV": 5.24}, {"charges": "+1/0", "above_valence_band_eV": 1.36, "below_conduction_band_eV": 4.72}, {"charges": "0/-1", "above_valence_band_eV": 1.97, "below_conduction_band_eV": 4.12}, {"charges": "-1/-2", "above_valence_band_eV": 4.48, "below_conduction_band_eV": 1.61}, {"charges": "-2/-4", "above_valence_band_eV": 5.86, "below_conduction_band_eV": 0.23}], "formation_energy_with_fermi_level_at_valence_band_top_eV": {"+2": -0.72, "+1": 0.12, "0": 1.48, "-1": 3.45, "-2": 7.92, "-3": 13.79, "-4": 19.64}, "formation_energy_with_fermi_level_in_mid_gap_eV": 0.41, "growth_for_these_energies": {"favours_the_defect": "most", "chemical_potentials_from_elements_at_0_K_eV": {"Cr": -4.49, "Hf": -9.15}, "in_equilibrium_with": ["O₂ gas at 1000 K and 1 bar", "solid Cr₂O₃ from the Materials Project"]}, "unpaired_electrons": {"+2": 0, "+1": 1, "0": 2, "-1": 3, "-2": 4, "-4": 4}, "capture_of_a_carrier": {"charge_before": 0, "captures": "electron", "zero_phonon_line_eV": 4.12, "relaxation_energy_eV": 1.18, "mean_phonon_energy_meV": 71, "huang_rhys_factor": 16.8, "classical_barrier_to_nonradiative_capture_eV": 1.81, "emission_peak_if_radiative_eV": 2.93, "emission_width_at_300_K_eV": 0.73}}, "bader_charges": {"method": "Bader's partition of r²SCAN's density in our DFT code, on VASP's structures and spins, in units of e. They are usually much smaller than formal charges.", "by_the_cell's_charge": {"+2": {"guest": 2.28, "atom_that_it_replaces": 2.74, "nearest_neighbours": [{"element": "O", "count": 5, "mean_charge": -1.08, "in_the_perfect_crystal": -1.37}]}, "+1": {"guest": 2.19, "atom_that_it_replaces": 2.74, "nearest_neighbours": [{"element": "O", "count": 4, "mean_charge": -1.14, "in_the_perfect_crystal": -1.36}]}, "0": {"guest": 2.07, "atom_that_it_replaces": 2.74, "nearest_neighbours": [{"element": "O", "count": 6, "mean_charge": -1.27, "in_the_perfect_crystal": -1.37}]}, "−1": {"guest": 1.88, "atom_that_it_replaces": 2.74, "nearest_neighbours": [{"element": "O", "count": 6, "mean_charge": -1.33, "in_the_perfect_crystal": -1.37}]}, "−2": {"guest": 1.5, "atom_that_it_replaces": 2.74, "nearest_neighbours": [{"element": "O", "count": 5, "mean_charge": -1.36, "in_the_perfect_crystal": -1.37}]}, "−4": {"guest": 0.86, "atom_that_it_replaces": 2.74, "nearest_neighbours": [{"element": "O", "count": 3, "mean_charge": -1.35, "in_the_perfect_crystal": -1.36}]}}}, "second_code": {"method": "Our DFT code repeated the stable states in r²SCAN as single points on VASP's structures and spins, with its own PAW files and its own energies of the elements. It then searched each for a lower electronic state, with the spin free and the atoms held. The structures, the band edges, any change in a larger supercell and any hydrogen-like estimate are taken from the first calculation, so those aren't checked.", "levels_above_valence_band": {"(+2/+1)": {"VASP_eV": 0.84, "dft_eV": 0.82, "difference_as_percent_of_the_gap": -0.3}, "(+1/0)": {"VASP_eV": 1.36, "dft_eV": 1.39, "difference_as_percent_of_the_gap": 0.5}, "(0/−1)": {"VASP_eV": 1.97, "dft_eV": 2.01, "difference_as_percent_of_the_gap": 0.7}, "(−1/−2)": {"VASP_eV": 4.48, "dft_eV": 4.54, "difference_as_percent_of_the_gap": 1.0}, "(−2/−4)": {"VASP_eV": 5.86, "dft_eV": 5.88, "difference_as_percent_of_the_gap": 0.5}}, "formation_energy_from_the_elements_in_mid_gap": {"VASP_eV": 5.27, "dft_eV": 5.07, "difference_as_percent": -3.8}, "search_by_charge": {"+2": "It found no state more than 0.05 eV lower.", "+1": "It found no state more than 0.05 eV lower.", "0": "It found no state more than 0.05 eV lower.", "−1": "It found no state more than 0.05 eV lower.", "−2": "It found no state more than 0.05 eV lower.", "−4": "It found no state more than 0.05 eV lower."}}, "g0w0": {"method": "Our DFT code ran G₀W₀ from r²SCAN, without spin–orbit coupling, on the host's own cell, with a k-mesh of 3×3×3, and on the defect's closed shells, with the supercell's 96 sites and one k-point. A closed shell's quasiparticle gives the level with the atoms held, and our own code corrects that for the cell's size, taking its charge as a point. VASP's energy of the relaxation that follows is added where an electron leaves, and subtracted where one arrives. A level that takes several electrons at once is the mean of its steps. These levels weren't converged in the cell's size or checked against measurements, and a d or f level can depend strongly on the functional from which G₀W₀ starts.", "host's_gap_eV": 6.45, "levels": {"(+2/+1)": {"r²SCAN's_level_as_percent_of_HSE06's_gap": 14, "G₀W₀'s_level_above_its_valence_band_eV": 0.89, "as_percent_of_its_gap": 14, "steps": [{"from_charge": 2, "to_charge": 1, "G₀W₀'s_level_with_the_atoms_held_eV": 1.91, "r²SCAN's_relaxation_energy_eV": 0.92, "change_in_a_larger_supercell_eV": -0.11}]}}}}, "HSE06": {"method": {"name": "HSE06 supercell at one k-point, with the atoms relaxed from where r²SCAN left them after a search in PBEsol, and also from where the other hybrid did, and corrected for its size, with r²SCAN's changes of energy in a larger supercell of 192 atoms", "program": "Our DFT code, after the semilocal runs in VASP 6.6.1, with our own scripts for the search, the relaxations and the size correction", "known_error": "As it's run here, against 45 measured levels of 3d metals on a site (19 in Si or Ge), this method was 0.18 eV off on average, or 16% of the gap (101% at worst), where guessing mid-gap is 24% off. Any that it didn't find in the gap (7) count as at its edge. That missed our pass mark, since it often mistook the change from one guest to another. As it's run here, 30 levels of 3d metals were 0.18 eV from measured ones on average, or 21% of their mean depth. Any that it didn't find in the gap (5) count as at its edge. The tests of the method as it's run here weren't blind: the calculation, and our rules for which values count, were refined after results on those cases had been seen, though nothing was fitted to them."}, "values": {"host_band_gap_eV": 6.09, "stable_charges": [2, 1, 0, -1, -2], "transition_levels": [{"charges": "+2/+1", "above_valence_band_eV": 0.22, "below_conduction_band_eV": 5.87}, {"charges": "+1/0", "above_valence_band_eV": 0.99, "below_conduction_band_eV": 5.1}, {"charges": "0/-1", "above_valence_band_eV": 1.64, "below_conduction_band_eV": 4.45}, {"charges": "-1/-2", "above_valence_band_eV": 4.32, "below_conduction_band_eV": 1.78}], "capture_of_a_carrier": {"charge_before": -2, "captures": "hole", "zero_phonon_line_eV": 4.32, "relaxation_energy_eV": 1.37, "mean_phonon_energy_meV": 58, "huang_rhys_factor": 23.7, "classical_barrier_to_nonradiative_capture_eV": 1.58, "emission_peak_if_radiative_eV": 2.94, "emission_width_at_300_K_eV": 0.74}}}, "DD-RSH-CAM": {"method": {"name": "DD-RSH-CAM supercell at one k-point, with the atoms relaxed from where r²SCAN left them after a search in PBEsol, and also from where the other hybrid did, and corrected for its size, with r²SCAN's changes of energy in a larger supercell of 192 atoms", "program": "Our DFT code, after the semilocal runs in VASP 6.6.1, with our own scripts for the search, the relaxations and the size correction", "known_error": "As it's run here, against 42 measured levels of 3d metals on a site (19 in Si or Ge), this method was 0.23 eV off on average, or 19% of the gap (89% at worst), where guessing mid-gap is 24% off. Any that it didn't find in the gap (7) count as at its edge. That missed our pass mark, since it often mistook the change from one guest to another. It gave no value for 3 more. As it's run here, 27 levels of 3d metals were 0.44 eV from measured ones on average, or 51% of their mean depth. We count that as a miss. Any that it didn't find in the gap (7) count as at its edge. It gave no value for 3 more, which may be the harder ones. The tests of the method as it's run here weren't blind: the calculation, and our rules for which values count, were refined after results on those cases had been seen, though nothing was fitted to them."}, "values": {"host_band_gap_eV": 7.12, "stable_charges": null, "transition_levels": [{"charges": "+1/0", "above_valence_band_eV": null, "below_conduction_band_eV": null}, {"charges": "0/-1", "above_valence_band_eV": null, "below_conduction_band_eV": null}, {"charges": "-1/-2", "above_valence_band_eV": null, "below_conduction_band_eV": null}, {"charges": "-2/-4", "above_valence_band_eV": null, "below_conduction_band_eV": null}]}}}, "formation_energy_from_the_elements_in_mid_gap": {"about": "The guest comes from its element at 0 K, and any atom that it replaces returns to its own, so no compound limits their chemical potentials. The Fermi level is in the middle of HSE06's gap, and each method has its own lowest charge there. The elements have r²SCAN's structures and magnetic orders in each method, but for weak moments and moves worth under 0.05 eV, and any change that r²SCAN found in a larger supercell is added in each. Unless it's noted otherwise, the r²SCAN and rev-vdW-DF2 values are VASP's, shifted by our DFT code's difference from it on single points in r²SCAN. The HSE06 value comes from the same code and supercells as its levels, with no dispersion forces. The rev-vdW-DF2 value comes from single points in VASP on r²SCAN's structures and spins, at each charge within 0.5 eV of the lowest in r²SCAN. HSE06's and rev-vdW-DF2's formation energies haven't been checked against measurements. HSE06's value rests on elemental Cr and Hf, and a hybrid is poorly suited to a magnetic metal.", "r²SCAN": {"program": "VASP, shifted towards our DFT code", "charge": -1, "energy_eV": 5.07}, "HSE06": {"program": "our DFT code", "charge": -1, "energy_eV": 4.88, "by_charge_with_fermi_level_at_valence_band_top_eV": {"+2": 5.07, "+1": 5.29, "0": 6.28, "−1": 7.92, "−2": 12.24}}, "rev-vdW-DF2": {"program": "VASP, shifted towards our DFT code", "charge": -1, "energy_eV": 5.42}, "agreement": {"on_the_sign": "they agree", "spread_eV": 0.54, "spread_as_percent_of_the_mean_size": 11}}, "explaining_quantities": {"about": "These are for the first supercell, and the charges that came out stable, except those whose energy is only an estimate. Each functional relaxes from the last one's structure, and stops once it's predicted to gain under 8 meV more (16 in r²SCAN, after its first step), so distances may be a few hundredths of an Å off its own minimum, or still the last one's. One k-point can split bonds that should be equal, by as much as 6% for a soft centre in a narrow gap, and so a splitting of that size doesn't show a real distortion. A guest's move off its site may be false too. Orbitals are Kohn–Sham ones at the supercell's one k-point, which misses the band edges, and count from that functional's own valence-band top with no correction for the cell's charge, so they aren't transition levels. The nearest atoms needn't all be bonded.", "host_band_edges_on_r²SCAN's_structure_with_the_mean_potentials_aligned": {"r²SCAN": {"valence_band_top_eV": 0.0, "conduction_band_bottom_eV": 4.9}, "HSE06": {"valence_band_top_eV": -0.73, "conduction_band_bottom_eV": 5.36}}, "host_static_permittivity_in_r²SCAN_principal_values": [19.2, 22.0, 23.7], "r²SCAN": {"moments_and_shares": "within VASP's atomic spheres", "nearest_atoms_of_the_replaced_atom_Å": {"O": [2.03, 2.11, 2.13, 2.13, 2.14, 2.23, 2.26]}, "by_charge": {"+2": {"nearest_atoms_Å": {"O": [1.64, 1.79, 1.8, 1.83, 1.96, 2.18, 2.93]}, "guest_off_its_site_Å": 0.24, "largest_move_of_a_host_atom_Å": 0.51, "the_cell's_moment_μB": 0, "highest_filled_orbital": {"eV": -0.06, "percent_on_the_guest": 0}, "lowest_empty_orbital": {"eV": 0.99, "percent_on_the_guest": 70}}, "+1": {"nearest_atoms_Å": {"O": [1.65, 1.85, 1.88, 1.95, 2.11, 2.12, 2.9]}, "guest_off_its_site_Å": 0.29, "largest_move_of_a_host_atom_Å": 0.48, "the_cell's_moment_μB": 1, "moment_on_the_guest_μB": 1.13, "highest_filled_orbital": {"eV": 0.03, "percent_on_the_guest": 42}, "lowest_empty_orbital": {"eV": 1.12, "percent_on_the_guest": 67}}, "0": {"no_atom_moved_in_this_functional": true, "nearest_atoms_Å": {"O": [1.82, 1.89, 1.96, 2.0, 2.12, 2.15, 2.79]}, "guest_off_its_site_Å": 0.24, "largest_move_of_a_host_atom_Å": 0.29, "the_cell's_moment_μB": 2, "moment_on_the_guest_μB": 1.93, "highest_filled_orbital": {"eV": 0.38, "percent_on_the_guest": 58}, "lowest_empty_orbital": {"eV": 1.57, "percent_on_the_guest": 70}}, "-1": {"nearest_atoms_Å": {"O": [1.96, 1.99, 2.04, 2.06, 2.11, 2.2, 2.8]}, "guest_off_its_site_Å": 0.28, "largest_move_of_a_host_atom_Å": 0.27, "the_cell's_moment_μB": 3, "moment_on_the_guest_μB": 2.67, "highest_filled_orbital": {"eV": 0.97, "percent_on_the_guest": 73}, "lowest_empty_orbital": {"eV": 3.84, "percent_on_the_guest": 73}}, "-2": {"nearest_atoms_Å": {"O": [2.02, 2.07, 2.14, 2.18, 2.27, 2.52, 2.67]}, "guest_off_its_site_Å": 0.2, "largest_move_of_a_host_atom_Å": 0.35, "the_cell's_moment_μB": 4, "moment_on_the_guest_μB": 3.36, "highest_filled_orbital": {"eV": 3.5, "percent_on_the_guest": 83}, "lowest_empty_orbital": {"eV": 4.84, "percent_on_the_guest": 56}}, "-4": {"nearest_atoms_Å": {"O": [2.02, 2.05, 2.1, 2.53, 2.6, 2.83], "Hf": [2.79]}, "guest_off_its_site_Å": 0.85, "largest_move_of_a_host_atom_Å": 0.76, "the_cell's_moment_μB": 4, "moment_on_the_guest_μB": 3.34, "highest_filled_orbital": {"eV": 3.5, "percent_on_the_guest": 68}, "lowest_empty_orbital": {"eV": 4.88, "percent_on_the_guest": 14}}}}, "HSE06": {"moments_and_shares": "Hirshfeld's and Voronoi's, in our DFT code", "nearest_atoms_of_the_replaced_atom_Å": {"O": [2.03, 2.11, 2.13, 2.13, 2.14, 2.23, 2.25]}, "by_charge": {"+2": {"nearest_atoms_Å": {"O": [1.74, 1.78, 1.8, 1.97, 2.19, 2.92]}, "guest_off_its_site_Å": 0.24, "largest_move_of_a_host_atom_Å": 0.58, "the_cell's_moment_μB": 0, "highest_filled_orbital": {"eV": -0.05, "percent_on_the_guest": 0}, "lowest_empty_orbital": {"eV": 2.23, "percent_on_the_guest": 63}}, "+1": {"nearest_atoms_Å": {"O": [1.6, 1.83, 1.86, 1.93, 2.1, 2.1, 2.91]}, "guest_off_its_site_Å": 0.3, "largest_move_of_a_host_atom_Å": 0.56, "the_cell's_moment_μB": 1, "moment_on_the_guest_μB": 1.14, "highest_filled_orbital": {"eV": -0.06, "percent_on_the_guest": 0}, "lowest_empty_orbital": {"eV": 2.57, "percent_on_the_guest": 61}}, "0": {"nearest_atoms_Å": {"O": [1.8, 1.87, 1.95, 1.98, 2.1, 2.13, 2.77]}, "guest_off_its_site_Å": 0.24, "largest_move_of_a_host_atom_Å": 0.29, "the_cell's_moment_μB": 2, "moment_on_the_guest_μB": 1.98, "highest_filled_orbital": {"eV": -0.03, "percent_on_the_guest": 16}, "lowest_empty_orbital": {"eV": 2.99, "percent_on_the_guest": 67}}, "-1": {"nearest_atoms_Å": {"O": [1.94, 1.98, 2.03, 2.04, 2.09, 2.2, 2.78]}, "guest_off_its_site_Å": 0.29, "largest_move_of_a_host_atom_Å": 0.25, "the_cell's_moment_μB": 3, "moment_on_the_guest_μB": 2.8, "highest_filled_orbital": {"eV": 0.49, "percent_on_the_guest": 49}, "lowest_empty_orbital": {"eV": 5.35, "percent_on_the_guest": 63}}, "-2": {"nearest_atoms_Å": {"O": [2.03, 2.07, 2.14, 2.18, 2.27, 2.51, 2.65]}, "guest_off_its_site_Å": 0.2, "largest_move_of_a_host_atom_Å": 0.35, "the_cell's_moment_μB": 4, "moment_on_the_guest_μB": 3.62, "highest_filled_orbital": {"eV": 3.12, "percent_on_the_guest": 75}, "lowest_empty_orbital": {"eV": 6.19, "percent_on_the_guest": 0}}}}, "DD-RSH-CAM": {"moments_and_shares": "Hirshfeld's and Voronoi's, in our DFT code", "nearest_atoms_of_the_replaced_atom_Å": {"O": [2.03, 2.11, 2.12, 2.13, 2.14, 2.23, 2.27]}, "by_charge": {"+1": {"is_settled": false, "nearest_atoms_Å": {"O": [1.86, 1.88, 1.91, 1.95, 1.95, 2.03, 2.73]}, "guest_off_its_site_Å": 0.31, "largest_move_of_a_host_atom_Å": 0.36, "the_cell's_moment_μB": 1, "moment_on_the_guest_μB": 2.0, "highest_filled_orbital": {"eV": -0.08, "percent_on_the_guest": 0}, "lowest_empty_orbital": {"eV": 3.68, "percent_on_the_guest": 27}}, "0": {"is_settled": false, "nearest_atoms_Å": {"O": [1.79, 1.86, 1.94, 1.96, 2.08, 2.11, 2.81]}, "guest_off_its_site_Å": 0.24, "largest_move_of_a_host_atom_Å": 0.31, "the_cell's_moment_μB": 2, "moment_on_the_guest_μB": 2.04, "highest_filled_orbital": {"eV": -0.08, "percent_on_the_guest": 1}, "lowest_empty_orbital": {"eV": 4.27, "percent_on_the_guest": 68}}, "-1": {"is_settled": false, "nearest_atoms_Å": {"O": [1.94, 1.98, 2.03, 2.03, 2.09, 2.2, 2.8]}, "guest_off_its_site_Å": 0.28, "largest_move_of_a_host_atom_Å": 0.27, "the_cell's_moment_μB": 3, "moment_on_the_guest_μB": 2.83, "highest_filled_orbital": {"eV": 0.01, "percent_on_the_guest": 8}, "lowest_empty_orbital": {"eV": 6.85, "percent_on_the_guest": 52}}, "-2": {"is_settled": false, "nearest_atoms_Å": {"O": [2.04, 2.09, 2.15, 2.19, 2.27, 2.5, 2.65]}, "guest_off_its_site_Å": 0.18, "largest_move_of_a_host_atom_Å": 0.35, "the_cell's_moment_μB": 4, "moment_on_the_guest_μB": 3.67, "highest_filled_orbital": {"eV": 2.5, "percent_on_the_guest": 70}, "lowest_empty_orbital": {"eV": 7.22, "percent_on_the_guest": 0}}, "-4": {"is_settled": false, "nearest_atoms_Å": {"O": [2.03, 2.06, 2.09, 2.52, 2.57, 2.79], "Hf": [2.86]}, "guest_off_its_site_Å": 0.77, "largest_move_of_a_host_atom_Å": 0.75, "the_cell's_moment_μB": 4, "moment_on_the_guest_μB": 3.77, "highest_filled_orbital": {"eV": 4.6, "percent_on_the_guest": 19}, "lowest_empty_orbital": {"eV": 7.2, "percent_on_the_guest": 4}}}}}, "structure": {"host": {"relaxed_in": "r²SCAN", "relaxed_by": "our DFT code", "cell": {"a": 5.246, "b": 5.03, "c": 5.059}, "sites": [["Hf", "4a", 0.0325, 0.2329, 0], ["O", "4a", 0.1329, 0.4299, 0.3604], ["O", "4a", 0.2322, 0.9611, 0.75]], "starting_structure": "a calculated one from the Materials Project"}, "defect_in_r²SCAN": {"supercell_vectors_Å": [[10.492, 0.0, 0.0], [5.246, -10.06, 0.0], [5.246, 0.0, -10.118]], "the_16_nearest_atoms_from_the_guest_by_charge_Å": {"+2": [["O", -0.93, 1.13, -0.75], ["O", -1.22, -1.02, 0.82], ["O", 0.39, 0.9, 1.51], ["O", 0.57, -1.21, -1.25], ["O", 1.61, 0.85, -0.73], ["O", 1.21, -1.41, 1.14], ["O", -2.06, -1.34, -1.6], ["O", -2.21, 1.6, 1.66], ["Hf", 2.21, -0.1, 2.41], ["Hf", 2.08, -0.06, -2.63], ["Hf", -0.44, -2.42, 2.34], ["O", 0.36, 0.93, -3.37], ["Hf", 2.5, -2.5, -0.07], ["Hf", 2.48, 2.62, -0.12], ["Hf", -0.51, 2.66, 2.42], ["Hf", -0.6, -2.42, -2.64]], "+1": [["O", -1.02, 1.11, -0.67], ["O", 1.52, 0.8, -0.68], ["O", 0.32, 0.85, 1.64], ["O", 0.62, -1.33, -1.29], ["O", -1.5, -1.08, 1.01], ["O", 1.05, -1.44, 1.14], ["O", -2.06, -1.34, -1.55], ["Hf", 2.09, -0.14, 2.43], ["O", -2.31, 1.57, 1.71], ["Hf", 2.02, -0.15, -2.63], ["Hf", -0.56, -2.43, 2.35], ["Hf", 2.38, -2.51, -0.08], ["O", 0.3, 0.87, -3.35], ["Hf", 2.41, 2.58, -0.07], ["Hf", -0.58, 2.58, 2.44], ["Hf", -0.64, -2.46, -2.61]], "0": [["O", -0.97, 1.34, -0.76], ["O", 0.38, 0.87, 1.63], ["O", 1.57, 0.88, -0.79], ["O", 0.72, -1.35, -1.28], ["O", -1.5, -1.07, 1.06], ["O", 1.09, -1.44, 1.16], ["O", -1.95, -1.3, -1.51], ["Hf", 2.13, -0.14, 2.43], ["O", -2.25, 1.57, 1.73], ["Hf", 2.07, -0.12, -2.6], ["Hf", -0.51, -2.43, 2.36], ["Hf", 2.42, -2.49, -0.08], ["O", 0.37, 0.87, -3.39], ["Hf", 2.46, 2.57, -0.09], ["Hf", -0.51, 2.57, 2.44], ["Hf", -0.55, -2.46, -2.59]], "-1": [["O", 0.36, 0.94, 1.68], ["O", 1.55, 0.9, -0.87], ["O", -1.04, 1.52, -0.87], ["O", 1.07, -1.4, 1.07], ["O", -1.53, -1.04, 1.0], ["O", 0.81, -1.44, -1.45], ["O", -1.94, -1.26, -1.59], ["Hf", 2.1, -0.08, 2.36], ["O", -2.28, 1.61, 1.66], ["Hf", -0.53, -2.4, 2.29], ["Hf", 2.03, -0.11, -2.68], ["Hf", 2.39, -2.43, -0.2], ["Hf", 2.43, 2.59, -0.18], ["Hf", -0.53, 2.61, 2.37], ["O", 0.34, 0.91, -3.47], ["Hf", -0.54, -2.42, -2.68]], "-2": [["O", -0.97, 1.56, -0.85], ["O", 1.67, 0.87, -0.87], ["O", -1.49, -1.1, 1.09], ["O", 1.17, -1.47, 1.12], ["O", 0.5, 0.88, 2.03], ["O", 1.12, -1.68, -1.51], ["O", -1.77, -1.28, -1.53], ["O", -2.16, 1.58, 1.71], ["Hf", 2.2, -0.14, 2.41], ["Hf", -0.4, -2.42, 2.33], ["Hf", 2.16, -0.16, -2.63], ["Hf", 2.52, -2.46, -0.16], ["O", 0.47, 0.87, -3.43], ["Hf", -0.42, 2.56, 2.45], ["Hf", 2.54, 2.52, -0.14], ["Hf", -0.4, -2.45, -2.63]], "-4": [["O", 1.02, 0.82, -1.54], ["O", -0.17, 0.3, 2.02], ["O", -1.5, 1.13, -0.92], ["O", 0.66, -2.16, 1.14], ["O", 0.56, -1.99, -1.59], ["Hf", 2.01, 1.94, -0.09], ["O", -2.06, -1.62, 1.06], ["Hf", 1.65, -0.59, 2.22], ["Hf", -0.93, 2.1, 2.36], ["O", 0.64, 3.05, 1.08], ["O", -2.3, -1.74, -1.63], ["O", -2.69, 1.13, 1.63], ["Hf", 1.65, -0.6, -2.84], ["Hf", -0.79, 1.95, -2.62], ["O", 2.61, 1.17, 1.78], ["Hf", 1.96, -2.84, -0.26]]}}}, "notes": {"on all the methods": ["Charges from +2 to −4 were calculated, in a supercell of 96 atoms whose images lie 10.5 Å apart. There, at one mean-value k-point, away from Γ, VASP relaxed 168 defect structures with PBEsol, and then, with r²SCAN, the best at each charge that the defect held. A relaxation stops, often at its first step in the second functional, once it is predicted to gain under 4 meV more in the first or 8 meV in the second (16 after its first step), and that gain is counted. One that runs out of steps may have up to 50 meV left. The size correction (after Kumagai and Oba) uses a static permittivity of 19 to 24 by axis. Of the structures in PBEsol, 52 began from random distortions, at charges of +2, +1, 0, −1, −2, −3 and −4, and nine of these came to no usable end. Where PBEsol left other forms near the best there, the lowest few were relaxed in r²SCAN too. Next, ten in PBEsol began from the best structure of a nearby charge. Last, at +1, 16 in PBEsol began with two of the host's O atoms joined. That stage found no clearly lower state that is counted. Since the first supercell's size can decide between close structures, one more of them, at a charge of −4, was relaxed in r²SCAN in a larger one too. No clearly lower state came of that.", "Only the nearest neighbours are listed, so longer bonds may be left out.", "Every value leaves out spin–orbit coupling, which in r²SCAN narrows the host's gap by 0.05 eV (1%).", "The host was relaxed with its symmetry kept. On a coarser k-mesh that both codes took, VASP's gap with the supercell's PAW files differs from our DFT code's in HSE06 by −0.092 eV (−1.5%), and in DD-RSH-CAM by −0.169 eV (−2.4%). The conduction-band bottom is set by our DFT code's gap, so depths below it from VASP's cells would change by as much against VASP's own.", "DD-RSH-CAM's share of exact exchange comes from the electronic permittivity in r²SCAN, and wasn't made self-consistent. Fitted to the screening in the random-phase approximation on r²SCAN's bands, its inverse range is 1.53 Å⁻¹.", "The search can still miss a lower structure. In 91 settled defects of a random sample, twelve further random starting structures at each charge that they held lowered the least energy at some Fermi level by over 0.1 eV in 11, in r²SCAN's first supercell. The median of those falls was 0.4 eV (17% of the gap), and the largest 1.9 eV. Counting unstable charges too, 27 of 424 states fell by over 0.1 eV. This record's values include no such further random structures.", "To scale any error here, 0.1 eV is 1.6% of this crystal's gap in HSE06. The tests and other runs of ours that the methods' notes cite mostly used earlier builds of the programs."], "on r²SCAN": ["Aligned by the mean electrostatic potential, HSE06's valence-band top lies 0.73 eV below r²SCAN's, and its conduction-band bottom 0.46 eV above r²SCAN's, whose gap is 4.90 eV with the supercell's settings. Unless it is said below, a deep level stays put while those edges move, so its depth changes by that edge's shift.", "With r²SCAN, VASP also relaxed the states that are stable or nearly so in a larger supercell, of 192 atoms whose images lie 14.3 Å apart, and corrected them likewise. That changed their energies by +0.14 eV at +2, +0.04 eV at +1, +0.01 eV at 0, +0.01 eV at −1, +0.02 eV at −2, −0.07 eV at −3 and +0.09 eV at −4. The results include those changes, while the structures and the relaxation that follows a capture are the first cell's. Any other charge takes the change of the nearest one that was repeated. Counting from the valence-band top, the first cell alone gave (+2/+1) at 0.95 eV; (+1/0) at 1.39 eV; (0/−1) at 1.96 eV; (−1/−2) at 4.47 eV; (−2/−4) at 5.82 eV. A still larger cell might move (+2/+1) by up to as much again, either way.", "The level (−2/−4) takes more than one electron at once, but there the charge −3 lies 0.01 eV higher, so near that a negative U isn't shown.", "At a charge of +2, it has 6 O at 1.64 to 2.18 Å, where Hf had 7 O at 2.03 to 2.24 Å (of which 1 O is now 2.93 Å away). At a charge of +1, with one unpaired electron and 79% of the atoms' spin on one Cr, it has 6 O at 1.65 to 2.12 Å, where Hf had 7 O at 2.03 to 2.24 Å (of which 1 O is now 2.90 Å away), and lies 0.3 Å off the site. At a charge of 0, with two unpaired electrons and 91% of the atoms' spin on one Cr, it has 6 O at 1.82 to 2.15 Å, where Hf had 7 O at 2.03 to 2.24 Å (of which 1 O is now 2.79 Å away). At a charge of −1, with three unpaired electrons and 97% of the atoms' spin on one Cr, it has 6 O at 1.96 to 2.20 Å, where Hf had 7 O at 2.03 to 2.24 Å (of which 1 O is now 2.80 Å away), and lies 0.3 Å off the site. At a charge of −2, with four unpaired electrons and 95% of the atoms' spin on one Cr, it has 5 O at 2.02 to 2.27 Å, where Hf had 7 O at 2.03 to 2.24 Å (of which 2 O are now 2.52 to 2.67 Å away).", "At a charge of 0 the defect can capture an electron from the conduction-band bottom, which frees 4.12 eV. The atoms then move, by 2.4 amu^½ Å in mass-weighted distance, and give 1.18 eV to phonons, so the emission peaks at 2.93 eV. Of that relaxation, 0.33 eV is the correction for the cell's size, mostly for the ions' polarisation beyond it. The motion and its forces are only those within the cell. By the forces that set off that motion, the phonons' mean energy is 71 meV, and so the Huang–Rhys factor is 17. That makes the band 0.68 eV wide at half its height in the cold, and 0.73 eV at 300 K. The two states' parabolas cross 1.8 eV up, which is the classical barrier to capture without light. Any error in HSE06's gap passes into these energies. Stiff modes rule the phonons' mean energy, so the Huang–Rhys factor is a lower bound. This isn't the light of a transition within Cr's own d or f shells, which wasn't calculated. The electron is taken from its band's edge, though by this method it first traps itself in this crystal, by 0.36 eV, which would lower the zero-phonon line by as much. In our tests of an earlier version of this method in GaN, emission peaks were 0.15 to 0.9 eV too low, or 4 to 26% of its gap.", "At a charge of 0 and −2 at least one starting structure didn't settle, or moved atoms too far out for this cell, and is left out. Where Cr has a partly filled d or f shell, its levels are less sure, since r²SCAN misplaces such a shell. That near the conduction-band bottom, and at so high a charge, (−2/−4) may not lie in the gap at all, given the error of the correction for the cell's size.", "O₂ is taken as no richer than at 1000 K and 1 bar, and all else is at 0 K. With the Fermi level less than 0.36 eV above the valence-band top, or less than 2.63 eV below the conduction-band bottom, its energy is below zero, so it would form until it had pushed the Fermi level back.", "The level (−2/−4) lies inside r²SCAN's own conduction band, and would leave the gap if it moved with that edge to HSE06's. By this method, the last electron at a charge of −4 is bound hardly more deeply, if at all, than one that traps itself in the perfect crystal, which gains 0.36 eV with its self-interaction avoided. So it may belong or pass to the host, and that charge may not be stable. Its structure at a charge of −4 isn't described here, and may differ by bonds that are broken or made. HSE06 often makes so wide a gap too narrow, by a few tenths of an eV or, in the widest, by over 2 eV, so levels may lie further from one edge or both than is given, and one just inside the true gap may be missed. The edges' error also passes into the formation energies of charged states, and of those with a shallow or localised carrier.", "The chemical potentials rest on energies at 0 K in r²SCAN, by our DFT code, of the elements, the host and any competing phases, each relaxed within its symmetry and searched for lower magnetic states in small cells. Those phases were picked from lists of known and predicted crystals by earlier calculations and learned potentials' estimates, so one may have been missed. Unmeasured cells that seem to be only the host with a little of the guest weren't counted."], "on HSE06": ["Our DFT code then relaxed the perfect cell and eight of the defect's structures in HSE06, on the same lattice. The perfect cell's atoms moved by up to 0.01 Å, which gained 0.01 eV, and the defect's structures were given the same moves beforehand. The valence-band top and the gap of 6.09 eV are HSE06's by our DFT code for the crystal's own cell, whose atoms were relaxed likewise, but on a k-mesh and with its symmetry kept. That widened the gap by 0.01 eV.", "At each structure's end our DFT code searched for a lower electronic state, with the net spin free. The atoms were held in that search, so it can miss a state that is lower only once they have moved. For the states that count it found none more than 0.03 eV lower.", "At a charge of +1 the defect was also relaxed from the structure and spin that it has in DD-RSH-CAM, which gave no clearly lower state that it holds tightly.", "With r²SCAN, VASP also relaxed the states that are stable or nearly so in a larger supercell, of 192 atoms whose images lie 14.3 Å apart, and corrected them likewise. That changed their energies by +0.14 eV at +2, +0.04 eV at +1, +0.01 eV at 0, +0.01 eV at −1, +0.02 eV at −2, −0.07 eV at −3 and +0.09 eV at −4. HSE06 wasn't run in that cell, and its energies at those charges are given the same changes. A still larger cell might move a level by up to as much again, either way. Any other charge takes the change of the nearest one that was repeated.", "As the Fermi level rises through the gap, the defect's charge goes from +2 to +1, then 0, then −1, then −2. (+2/+1) lies 0.22 eV above the valence-band top and 5.87 eV below the conduction-band bottom. (+1/0) lies 0.99 eV above the valence-band top and 5.10 eV below the conduction-band bottom. (0/−1) lies 1.64 eV above the valence-band top and 4.45 eV below the conduction-band bottom. (−1/−2) lies 4.32 eV above the valence-band top and 1.78 eV below the conduction-band bottom.", "Counting from the valence-band top, the study from r²SCAN's energies, in HSE06's gap of 6.08 eV on r²SCAN's structure, has (+2/+1) at 0.84 eV; (+1/0) at 1.36 eV; (0/−1) at 1.97 eV; (−1/−2) at 4.48 eV; (−2/−4) at 5.86 eV.", "At a charge of +1, with one unpaired electron and 81% of the atoms' spin on one Cr, it has 6 O at 1.60 to 2.10 Å, where Hf had 7 O at 2.03 to 2.24 Å (of which 1 O is now 2.91 Å away), and lies 0.3 Å off the site. At a charge of 0, with two unpaired electrons and 93% of the atoms' spin on one Cr, it has 6 O at 1.80 to 2.13 Å, where Hf had 7 O at 2.03 to 2.24 Å (of which 1 O is now 2.77 Å away). At a charge of −1, with three unpaired electrons and 93% of the atoms' spin on one Cr, it has 6 O at 1.94 to 2.20 Å, where Hf had 7 O at 2.03 to 2.24 Å (of which 1 O is now 2.78 Å away), and lies 0.3 Å off the site. At a charge of −2, with four unpaired electrons and 91% of the atoms' spin on one Cr, it has 5 O at 2.03 to 2.27 Å, where Hf had 7 O at 2.03 to 2.24 Å (of which 2 O are now 2.51 to 2.65 Å away).", "In HSE06 some of the charge is in a band at a charge of −3, so that state is left out.", "The defect's own relaxation in HSE06 gained 0.11 eV at +2, 0.07 eV at +1, 0.02 eV at 0, 0.02 eV at −1, 0.01 eV at −2 and 0.02 eV at −4.", "At a charge of −2 the defect can capture a hole from the valence-band top, which frees 4.32 eV. The atoms then move, by 2.6 amu^½ Å in mass-weighted distance, and give 1.37 eV to phonons, so the emission peaks at 2.94 eV. Of that relaxation, 0.33 eV is the correction for the cell's size, mostly for the ions' polarisation beyond it. The motion and its forces are only those within the cell. By the forces that set off that motion, the phonons' mean energy is 58 meV, and so the Huang–Rhys factor is 24. That makes the band 0.66 eV wide at half its height in the cold, and 0.74 eV at 300 K. The two states' parabolas cross 1.6 eV up, which is the classical barrier to capture without light. Any error in HSE06's gap passes into these energies. Stiff modes rule the phonons' mean energy, so the Huang–Rhys factor is a lower bound. This isn't the light of a transition within Cr's own d or f shells, which wasn't calculated. This hybrid's light, as it's calculated here, wasn't checked against measurement.", "At a charge of 0 and −2 at least one starting structure didn't settle, or moved atoms too far out for this cell, and is left out. Where Cr has a partly filled d or f shell, its levels are less sure, since its starting structures and spins come from semilocal functionals, and a hybrid too can misplace such a shell. That near the valence-band top, and at so high a charge, (+2/+1) may not lie in the gap at all, given the error of the correction for the cell's size.", "HSE06 often makes so wide a gap too narrow, by a few tenths of an eV or, in the widest, by over 2 eV, so levels may lie further from one edge or both than is given, and one just inside the true gap may be missed."], "on DD-RSH-CAM": ["Our DFT code then relaxed the perfect cell and eight of the defect's structures in DD-RSH-CAM, on the same lattice. The perfect cell's atoms moved by up to 0.01 Å, which gained 0.03 eV, and the defect's structures were given the same moves beforehand. The valence-band top and the gap of 7.12 eV are DD-RSH-CAM's by our DFT code for the crystal's own cell, whose atoms were relaxed likewise, but on a k-mesh and with its symmetry kept. That widened the gap by 0.03 eV. DD-RSH-CAM's share of exact exchange falls from 100% at short range to 21% at long range, which is the inverse of the crystal's electronic permittivity, and is half way between at 0.3 Å. Where a band edge is made of d levels whose shell isn't full, DD-RSH-CAM's gap can be far too wide: by 1 to 3 eV in the monoxides from MnO to NiO (Liu et al., 2020, J. Phys.: Condens. Matter 32, 015502). In our tests it is 0.7 eV too wide in TiO₂, whose shell is empty, and in LiCoO₂, whose cobalt has no moment, it is 6.5 eV where HSE06 gives 4.2.", "At each structure's end our DFT code searched for a lower electronic state, with the net spin free. The atoms were held in that search, so it can miss a state that is lower only once they have moved. For the states that count it found none more than 0.03 eV lower.", "At a charge of +1 the defect was also relaxed from the structure and spin that it has in HSE06, which didn't finish soundly.", "With r²SCAN, VASP also relaxed the states that are stable or nearly so in a larger supercell, of 192 atoms whose images lie 14.3 Å apart, and corrected them likewise. That changed their energies by +0.14 eV at +2, +0.04 eV at +1, +0.01 eV at 0, +0.01 eV at −1, +0.02 eV at −2, −0.07 eV at −3 and +0.09 eV at −4. DD-RSH-CAM wasn't run in that cell, and its energies at those charges are given the same changes. A still larger cell might move a level by up to as much again, either way. Any other charge takes the change of the nearest one that was repeated.", "As the Fermi level rises through the gap, the defect's charge seems to go from +1 to 0, then −1, then −2, then −4. (+1/0) isn't settled, and came out 1.53 eV above the valence-band top and 5.59 eV below the conduction-band bottom. (0/−1) isn't settled, and came out 1.64 eV above the valence-band top and 5.49 eV below the conduction-band bottom. (−1/−2) isn't settled, and came out 4.84 eV above the valence-band top and 2.28 eV below the conduction-band bottom. (−2/−4) isn't settled: at a charge of −3, a further hole may well be held like the one before it, but this method can't show by how much. Whatever that state's energy, the charges −2 and −4 cross 6.97 eV above the valence-band top and 0.15 eV below the conduction-band bottom. The charge of −2 may not be stable at all, since the state at a charge of −3 may lie lower.", "Counting from the valence-band top, the study from r²SCAN's energies, in HSE06's gap of 6.1 eV, has (+2/+1) at 0.84 eV; (+1/0) at 1.36 eV; (0/−1) at 1.97 eV; (−1/−2) at 4.48 eV; (−2/−4) at 5.86 eV. That puts (+2/+1) 5.24 eV, (+1/0) 4.72 eV, (0/−1) 4.12 eV, (−1/−2) 1.61 eV and (−2/−4) 0.23 eV below HSE06's conduction-band bottom.", "At a charge of +1, with one unpaired electron and 93% of the atoms' spin on one Cr and one O, it has 6 O at 1.86 to 2.03 Å, where Hf had 7 O at 2.03 to 2.25 Å (of which 1 O is now 2.73 Å away), and lies 0.3 Å off the site. At a charge of 0, with two unpaired electrons and 92% of the atoms' spin on one Cr, it has 6 O at 1.79 to 2.11 Å, where Hf had 7 O at 2.03 to 2.25 Å (of which 1 O is now 2.81 Å away). At a charge of −1, with three unpaired electrons and 94% of the atoms' spin on one Cr, it has 6 O at 1.94 to 2.20 Å, where Hf had 7 O at 2.03 to 2.25 Å (of which 1 O is now 2.80 Å away), and lies 0.3 Å off the site. At a charge of −2, with four unpaired electrons and 92% of the atoms' spin on one Cr, it has 5 O at 2.04 to 2.27 Å, where Hf had 7 O at 2.03 to 2.25 Å (of which 2 O are now 2.50 to 2.65 Å away). At a charge of −4, with four unpaired electrons and 90% of the atoms' spin on one Cr, it has 3 O at 2.03 to 2.09 Å, where Hf had 7 O at 2.03 to 2.25 Å (of which 4 O are now 2.52 to 3.25 Å away), and lies 0.8 Å off the site, and one O atom has moved 0.7 Å off its site.", "In DD-RSH-CAM some of the charge is in a band at a charge of −3, so that state is left out.", "The defect's own relaxation in DD-RSH-CAM gained 0.27 eV at +2, 0.65 eV at +1, 0.05 eV at 0, 0.01 eV at −1, 0.01 eV at −2 and 0.05 eV at −4.", "The following capture's numbers are only for information, and aren't settled, since its level isn't. At a charge of −2 the defect can capture a hole from the valence-band top, which frees 4.84 eV. The atoms then move, by 2.7 amu^½ Å in mass-weighted distance, and give 1.53 eV to phonons, so the emission peaks at 3.31 eV. Of that relaxation, 0.34 eV is the correction for the cell's size, mostly for the ions' polarisation beyond it. The motion and its forces are only those within the cell. By the forces that set off that motion, the phonons' mean energy is 60 meV, and so the Huang–Rhys factor is 26. That makes the band 0.71 eV wide at half its height in the cold, and 0.79 eV at 300 K. The two states' parabolas cross 1.8 eV up, which is the classical barrier to capture without light. Any error in DD-RSH-CAM's gap passes into these energies.", "At a charge of 0 and −2 at least one starting structure didn't settle, or moved atoms too far out for this cell, and is left out. Where Cr has a partly filled d or f shell, its levels are less sure, since its starting structures and spins come from semilocal functionals, and a hybrid too can misplace such a shell.", "These further numbers aren't settled. A state at a charge of −3 isn't counted, since some of the charge is in a band. If it is counted, then by DD-RSH-CAM's own states, at +2, +1, 0, −1, −2, −3 and −4, (−2/−3) lies 0.16 eV below the conduction-band bottom, and (−3/−4) lies 0.14 eV below the conduction-band bottom. The energy of so spread an electron depends on the cell. At its one k-point, the perfect crystal's lowest empty level lies 0.06 eV above the conduction-band bottom, and the electron gains up to 0.37 eV by exchange with itself.", "The search can miss holes that are trapped on separate anions, and the hybrid was given a further start for them only where its notes say so, on one choice of atoms. So a state with several holes may lie lower than any here, by some tenths of an eV or more, which would move or add levels on the valence band's side."]}, "run_times": ["HSE06 single point, with a search for lower states, in our DFT code, 2 runs (96 atoms): 877 to 3,172 s each on 8 vCPUs (AMD EPYC, Intel Xeon).", "HSE06 relaxation, with a search for lower states, in our DFT code, 9 runs (96 atoms): 593 to 5,741 s each on 8 vCPUs (AMD EPYC, Intel Xeon).", "HSE06 band edges of the host in our DFT code (12 atoms): 23 s on 16 vCPUs (AMD EPYC).", "HSE06 relaxation of the host's own cell in our DFT code (12 atoms): 108 s on 8 vCPUs (Intel Xeon).", "HSE06 band edges of the host in our DFT code (12 atoms): 85 s on 8 vCPUs (Intel Xeon).", "DD-RSH-CAM single point, with a search for lower states, in our DFT code, 2 runs (96 atoms): 1,168 to 1,963 s each on 8 vCPUs (AMD EPYC).", "DD-RSH-CAM relaxation, with a search for lower states, in our DFT code, 8 runs (96 atoms): 1,048 to 15,892 s each on 8 vCPUs (AMD EPYC, Intel Xeon).", "DD-RSH-CAM band edges of the host in our DFT code (12 atoms): 36 s on 16 vCPUs (AMD EPYC).", "DD-RSH-CAM relaxation of the host's own cell in our DFT code (12 atoms): 129 s on 8 vCPUs (AMD EPYC).", "DD-RSH-CAM band edges of the host in our DFT code (12 atoms): 186 s on 8 vCPUs (Intel Xeon).", "DD-RSH-CAM relaxation, with a search for lower states, in our DFT code, which ended unfinished: 21,603 s on 8 vCPUs (Intel Xeon).", "HSE06 single point of a reference in our DFT code, 2 runs (2 atoms): 29 to 61 s each on 8 vCPUs (AMD EPYC).", "r²SCAN single point, with a search for lower states, in our DFT code, 7 runs (96 atoms): 111 to 925 s each on 8 vCPUs (AMD EPYC, Intel Xeon).", "r²SCAN single point of a reference in our DFT code, 2 runs (2 atoms): 7 to 8 s each on 8 vCPUs (AMD EPYC).", "G₀W₀ of the host in our DFT code (12 atoms): 14 s on 16 vCPUs (AMD EPYC).", "G₀W₀ of a doped supercell in our DFT code (96 atoms): 355 s on 16 vCPUs (Intel Xeon)."]}